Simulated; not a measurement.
{"formula": "LaSc3(BO3)4", "space_group": "C2/c", "property": "band gap under pressure", "method": {"name": "r²SCAN, from cells of slightly less and more volume with the shape and atoms relaxed, at 0 K", "program": "dft", "known_error": "In our tests of r²SCAN on nine mostly stiff crystals without moments, the gap's dE/d ln V was on average 1.0 eV from the measured one and its dE/dP 7 meV per GPa, though a soft crystal's error per GPa can be many times that."}, "notes": ["The remaining notes are on the crystal's structure and ground state.", "The gap in r²SCAN is typically 20 to 30% too narrow, by our tests."], "caution": "Some of these results are doubtful; see the notes after them.", "structure": {"cell": {"a": 7.732, "b": 9.886, "c": 12.071, "beta": 105.32}, "sites": [["La", "4e", 0, 0.0372, 0.25], ["Sc", "4e", 0, 0.575, 0.25], ["Sc", "8f", 0.0487, 0.2509, 0.5258], ["B", "8f", 0.2014, 0.3056, 0.2258], ["B", "8f", 0.246, 0.025, 0.0002], ["O", "8f", 0.0684, 0.24, 0.1468], ["O", "8f", 0.0994, 0.0922, 0.9334], ["O", "8f", 0.11, 0.4063, 0.9313], ["O", "8f", 0.1634, 0.2717, 0.7061], ["O", "8f", 0.2025, 0.4428, 0.2417], ["O", "8f", 0.245, 0.1145, 0.4935]], "relaxed_in": "r²SCAN", "starting_structure": "a measured one from the Crystallography Open Database"}, "values": {"gap_slope_with_pressure_meV_per_GPa": null, "gap_slope_with_log_volume_eV": null, "least_direct_gap_slope_with_log_volume_eV": -5.46, "hydrostatic_bulk_modulus_GPa": 146}, "ground_state": {"method": "r²SCAN", "program": "dft", "energy_above_hull_meV_per_atom": 0, "band_gap_eV": 4.99, "magnetic_order": "none"}, "notes_on_the_results": {"notes": ["With 2% less and more volume (steps of 0.02 in ln V), and the shape and atoms relaxed, the pressure changes by +2.97 and −2.85 GPa, which is a bulk modulus of 146 GPa. Each 1% of volume changes a by 0.55%, b by 0.08% and c by 0.45%, and the angles too.", "The r²SCAN gap changes by +96 meV when squeezed and by −118 meV when stretched. Those make no single slope, as the bottom of the conduction bands moves to another k-point when squeezed. The squeezed side alone gives a dE/d ln V of −4.79 eV and the stretched side −5.91, and neither counts as a result.", "The least direct gap changes by +106 meV when squeezed and by −112 meV when stretched, so its dE/d ln V is −5.46 eV and its dE/dP is 37.5 meV per GPa.", "The remaining notes are on the crystal's structure and ground state.", "The crystal's relaxation began in space group Cc with 40 atoms in the primitive cell, and ended within 0.03 Å of the higher symmetry of space group C2/c."]}, "run_times": {"this_property": ["r²SCAN relaxation in a fixed cell, 7 runs (40 atoms, 96 k-points): from 31 s (1 step) to 87 s (5 steps) on 16 vCPUs (AMD EPYC), summing to 8.0 min.", "r²SCAN single point with band energies, 3 runs (40 atoms, 24 k-points, bands at 52 k-points): 28 to 30 s each on 16 vCPUs (AMD EPYC), summing to 86 s.", "Together these used 2.5 vCPU-hours."]}}